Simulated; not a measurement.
{"formula": "CaAgBi", "space_group": "P6_3mc", "property": "point defect", "of": {"defect": "Cr on Ca's site"}, "method": {"name": "HSE06 supercell at one k-point, with the atoms held where r²SCAN+rVV10 left them after a search in PBEsol, and corrected for its size", "program": "VASP 6.6.1, with our DFT code for the band gap and the permittivities, and pydefect 0.10.1 for the correction", "known_error": "Twelve levels of V to Ni in five semiconductors, none an oxide or halide, lay 0.2 eV too near the valence band on average and up to 0.75; those tests had no host whose gap r²SCAN closes."}, "notes": ["Where Cr has a partly filled d or f shell, its levels are less sure, since its structures and spins come from semilocal functionals, and a hybrid too can misplace such a shell.", "Only the nearest neighbours are listed, so longer bonds may be left out."], "caution": "Some of these results are doubtful; see the notes after them.", "structure": {"cell": {"a": 4.826, "c": 7.761}, "sites": [["Ca", "2a", 0, 0, 0], ["Ag", "2b", "1/3", "2/3", 0.1828], ["Bi", "2b", "1/3", "2/3", 0.7842]], "relaxed_in": "r²SCAN+rVV10", "starting_structure": "a calculated one from the Materials Project"}, "values": {"host_band_gap_eV": 0.13, "stable_charges": [0, -1], "further_charges_may_be_stable": true, "transition_levels": [{"charges": "0/-1", "above_valence_band_eV": null, "below_conduction_band_eV": null}]}, "ground_state": {"method": "r²SCAN+rVV10", "program": "our DFT code", "energy_above_hull_meV_per_atom": 0, "magnetic_order": "none"}, "notes_on_the_results": {"notes": ["Charges from +4 to −4 were calculated, in a supercell of 48 atoms whose images lie 9.7 Å apart. There, at one mean-value k-point, away from Γ, VASP relaxed 53 defect structures with PBEsol, and then, with r²SCAN+rVV10, the best at each charge that the defect held. A relaxation stops, often at its first step in the second functional, once it is predicted to gain under 4 meV more in the first or 8 meV in the second, and that gain is counted. One that runs out of steps may have up to 50 meV left. The size correction (after Kumagai and Oba) uses a static permittivity of 27 to 34 by axis, from our DFT code's perturbation theory with r²SCAN. That functional gives this crystal a direct gap of only 0.12 eV, so the permittivity is a rough one, from a coarse k-mesh that avoids the points of high symmetry.", "VASP then ran HSE06 on five of the defect's structures and on the perfect cell, with the atoms held. Those are the states that were stable in r²SCAN or might become so, with any other spin that lay lowest in PBEsol but that neither of the two could hold, and the hybrid hasn't tested any other charge. The valence-band top is the perfect cell's highest level, moved by r²SCAN's step from its k-point to the true top, and the gap of 0.1 eV is HSE06's by our DFT code. Spin–orbit coupling is left out, and may narrow that gap by up to about 1 eV.", "As the Fermi level rises through the gap, the defect's charge goes from 0 to −1. (0/−1) isn't settled: at a charge of 0, a further hole may well be held like the one before it, but this method can't show by how much. It isn't known whether the defect can turn positive.", "Counting from the valence-band top, the study from r²SCAN+rVV10's energies, in the same gap, has (0/−1) not settled.", "At a charge of −1, with five unpaired electrons and 96% of the atoms' spin on one Cr, it has 5 Ag at 2.91 to 3.70 Å, 6 Bi at 3.13 to 3.75 Å and 2 Ca at 3.79 Å, where Ca had 6 Ag at 3.13 to 3.72 Å, 6 Bi at 3.25 to 3.55 Å and 2 Ca at 3.88 Å (of which 1 Ag is now 3.94 Å away).", "In HSE06 some of the charge is in a band at a charge of +4, +2 and −4, so those are left out.", "These further numbers aren't settled. By HSE06's own states, at +4, +2, 0, −1 and −4, (0/−1) lies 0.36 eV inside the valence band.", "The remaining notes are on the crystal's structure and ground state.", "In r²SCAN+rVV10, a gap as narrow as this crystal's is often half the real one, or less.", "Spin–orbit coupling takes the ground state's density of states at the Fermi level from 0.00 to 0.04 per eV per atom."]}, "run_times": {"this_property": ["Our DFT code, r²SCAN single point, 2 runs (6 atoms): 6 s (75 k-points) and 9 s (320 k-points) on 4 vCPUs (AMD EPYC).", "Our DFT code, r²SCAN single point with band energies, 6 runs (6 atoms): from 9 s (196 k-points, bands at 3 k-points) to 20 s (196 k-points, bands at 88 k-points) on 4 vCPUs (AMD EPYC), summing to 73 s.", "Our DFT code, HSE06 single point with band energies, 4 runs (6 atoms, 144 k-points): from 43 s (bands at 2 k-points) to 2.6 min (bands at 13 k-points) on 16 vCPUs (AMD EPYC), summing to 8.4 min.", "Our DFT code, r²SCAN DFPT permittivity and Born charges with their ground state (6 atoms, 75 k-points): 3.6 min on 4 vCPUs (AMD EPYC).", "Our DFT code, r²SCAN DFPT Γ-point phonons with their ground state (6 atoms, 75 k-points): 12 min on 4 vCPUs (AMD EPYC).", "pydefect, finite-size charge corrections, 59 runs: 2 to 6 s each on 4 vCPUs, summing to 2.3 min.", "Its runs, timed or not, include those on the perfect crystal, and the semilocal search for the defect's structures."]}}